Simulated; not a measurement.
{"formula": "ZnSe", "space_group": "P6_3mc", "property": "elastic stiffness", "method": {"name": "r²SCAN, from the stresses under strains of about 1% with the atoms relaxed, at 0 K", "program": "dft", "known_error": "In our tests of r²SCAN on semiconductors and insulators without moments, the bulk modulus was typically 6% from the measured one (167 crystals), and the shear modulus 4%, mostly too high (57)."}, "notes": ["The constants are the independent ones, in Voigt's notation, with x along a and y in the plane of a and b.", "The first three moduli are a polycrystal's, as Hill's means of Reuss's and Voigt's bounds, and they give the sound speeds and the Debye temperature. The hydrostatic bulk modulus is a single crystal's, in the limit of zero pressure. The minimum conductivity is Cahill's estimate of what vibrations alone would carry in the same solid fully disordered, at high temperature, and isn't the crystal's.", "An elastically stable crystal can still have unstable vibrations.", "The remaining notes are on the crystal's structure and ground state.", "A crystal with this formula and space group has been made, but this one began from another, predicted structure, and needn't have the same arrangement of atoms.", "The gap in r²SCAN is typically 20 to 30% too narrow, by our tests."], "structure": {"cell": {"a": 4.004, "c": 13.112}, "sites": [["Zn", "2a", 0, 0, 0], ["Zn", "2b", "1/3", "2/3", 0.2498], ["Se", "2a", 0, 0, 0.187], ["Se", "2b", "1/3", "2/3", 0.4374]], "relaxed_in": "r²SCAN", "starting_structure": "a calculated one from the Alexandria database"}, "values": {"bulk_modulus_GPa": 65.0, "shear_modulus_GPa": 29.9, "young_modulus_GPa": 77.7, "poisson_ratio": 0.3, "elastically_stable": true, "elastic_constants_GPa": {"C11": 108, "C12": 48.9, "C13": 37.1, "C33": 123, "C44": 25.4}, "density_g_per_cm3": 5.27, "hydrostatic_bulk_modulus_GPa": 65.0, "bulk_modulus_bounds_GPa": [65.0, 65.0], "shear_modulus_bounds_GPa": [29.3, 30.4], "universal_anisotropy_index": 0.19, "bulk_over_shear_modulus": 2.18, "young_moduli_along_x_y_z_GPa": [81.8, 81.8, 106], "linear_compressibilities_along_x_y_z_per_TPa": [5.21, 5.21, 4.97], "longitudinal_sound_speed_km_per_s": 4.46, "transverse_sound_speed_km_per_s": 2.38, "mean_sound_speed_km_per_s": 2.66, "debye_temperature_K": 279, "minimum_lattice_thermal_conductivity_W_per_m_K": 0.64}, "measured": ["Measured on ZnSe (F-43m): Debye temperature 270 K (calorimetric, T to 0 limit, from fit to heat capacity data).", "Measured on ZnSe (zincblende, F-43m): Debye temperature 271 K (calorimetric, low-temperature limit).", "Measured on ZnSe (sphalerite, F-43m): Poisson's ratio 0.28 (CVD material).", "Measured on ZnSe (F-43m): Poisson's ratio 0.28 (polycrystal, CVD).", "Measured on ZnSe (F-43m): Poisson's ratio 0.29.", "Measured on ZnSe (F-43m): Young's modulus 69 GPa.", "Measured on ZnSe (F-43m): Young's modulus 67 GPa (polycrystal, standard CVD).", "Measured on ZnSe (F-43m): Young's modulus 71 GPa (298 K, Irtran 4).", "Measured on ZnSe (F-43m): bulk modulus 62.4 GPa.", "Measured on ZnSe (zincblende, F-43m): density 5.27 g/cm³.", "Measured on ZnSe (F-43m): density 5.26 g/cm³ (theoretical density).", "Measured on ZnSe (F-43m): longitudinal speed of sound 4.37 km/s.", "Measured on ZnSe (F-43m): longitudinal speed of sound 4.58 km/s.", "Measured on ZnSe (F-43m): shear modulus 29.1 GPa.", "Measured on ZnSe (F-43m): shear modulus 28.9 GPa (polycrystal, ultrasonic pulse-echo overlap).", "Measured on ZnSe (F-43m): transverse speed of sound 2.46 km/s."], "ground_state": {"method": "r²SCAN", "program": "dft", "energy_above_hull_meV_per_atom": 0, "magnetic_order": "none"}, "run_times": {"this_property": ["r²SCAN relaxation in a fixed cell for the elastic constants, 3 runs (8 atoms, 147 k-points): from 12 s (2 steps) to 18 s (3 steps) on 4 vCPUs (AMD EPYC), summing to 47 s.", "r²SCAN relaxation in a fixed cell for the elastic constants, 2 runs (8 atoms, 147 k-points, 3 steps): 14 to 16 s each on 16 vCPUs (AMD EPYC).", "Together these used 11 vCPU-minutes."]}}